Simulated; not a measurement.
{"formula": "Sr4CuZnW2O12", "space_group": "P4/m", "property": "effective masses", "method": {"name": "r²SCAN without spin–orbit coupling or phonons, as the bare bands' conductivity masses, averaged over each edge's carriers at 300 K", "program": "The DFT code and BoltzTraP2 26.3.1", "known_error": "We have no test on magnets, whose masses depend strongly on the functional."}, "notes": ["A carrier's mass is the harmonic mean over directions.", "The distance to the next band is the least at one k-point, among the states within 0.1 eV of the edge.", "Spin–orbit coupling on its heavy atoms can change the masses markedly.", "The moments are held in their order, which a real crystal may have lost at 300 K. Another order, even of nearly the same energy, can halve or double a heavy mass.", "Values are capped at 50 mₑ. A heavier mass is only rough, and the interpolation's noise can make it far too light.", "The calculated cell is nearly 4 copies of a smaller one. That folds the bands, so the next band can be the same one, brought from another wavevector.", "The remaining notes are on the crystal's structure and ground state.", "r²SCAN can choose the wrong magnetic order, or give one to a crystal that really has none."], "caution": "Some of these results are doubtful; see the notes after them.", "structure": {"cell": {"a": 5.481, "c": 8.268}, "sites": [["Sr", "4i", 0, 0.5, 0.2506], ["Cu", "1a", 0, 0, 0], ["Zn", "1d", 0.5, 0.5, 0.5], ["W", "1b", 0, 0, 0.5], ["W", "1c", 0.5, 0.5, 0], ["O", "2g", 0, 0, 0.2688], ["O", "2h", 0.5, 0.5, 0.2331], ["O", "4j", 0.2165, 0.2948, 0], ["O", "4k", 0.1939, 0.7093, 0.5]], "relaxed_in": "r²SCAN", "starting_structure": "a calculated one from the Materials Project"}, "values": {"electron_mass_mₑ": 0.87, "electron_masses_by_direction_mₑ": {"in the ab plane": 0.58, "along c": "over 50"}, "electron_density_of_states_mass_mₑ": 2.0, "effective_density_of_conduction_states_at_300_K_per_cm3": 7.2e+19, "distance_to_the_next_conduction_band_of_its_spin_eV": 1.89, "hole_mass_mₑ": 1.3, "hole_masses_by_direction_mₑ": {"in the ab plane": 2.9, "along c": 0.62}, "hole_density_of_states_mass_mₑ": 2.6, "effective_density_of_valence_states_at_300_K_per_cm3": 1e+20, "distance_to_the_next_valence_band_of_its_spin_eV": 0.66}, "ground_state": {"method": "r²SCAN", "program": "dft", "energy_above_hull_meV_per_atom": 16, "magnetic_order": "antiferromagnetic"}, "notes_on_the_results": {"notes": ["Electrons: 0.58 mₑ in the ab plane and over 100000 along c, with a harmonic mean of 0.87. Their density-of-states mass, with all bands and valleys, is 2.03 mₑ. At the edge's own wavevector, the next band of its spin lies 1.98 eV higher. Among the states within 0.1 eV of the edge, that vertical distance falls to about 1.89 eV.", "The gap of these bands, 0.31 eV, is well under HSE06's, 2.97, but HSE06 can overstate the gaps of such compounds, so either may be the nearer.", "The remaining notes are on the crystal's structure and ground state.", "Without a U, the gap in r²SCAN of a compound with moments on an open d shell can be several times too narrow."]}, "run_times": {"this_property": ["r²SCAN single point with band energies, 6 runs (40 atoms, 200 k-points, spin-polarised): from 47 s (bands at 1 k-point) to 4.3 min (bands at 320 k-points) on 16 vCPUs (AMD EPYC), summing to 16 min.", "BoltzTraP2, band interpolation and Boltzmann transport (40 atoms, 4 bands, 403 irreducible k-points): 4 s on 4 vCPUs (AMD EPYC).", "Together these used 4.3 vCPU-hours."]}}